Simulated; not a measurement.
{"formula": "Sr2YbReO6", "space_group": "Fm-3m", "property": "orbital make-up of the electronic states", "method": {"name": "r²SCAN, with Löwdin's projections of the states", "program": "our DFT code", "known_error": "In our tests on 61 crystals, our DFT code and VASP agreed within 0.05 eV on a centre and 1 point on a share nine times in ten, but another choice of orbitals often changes a share by 10 to 60% of itself, and typically moves a centre by 0.1 eV, or by 0.3 for an early metal's d and 0.7 for a metal's p."}, "notes": ["Our DFT code projects the states on free atoms' orbitals, made orthogonal by Löwdin's method, and our own script averages over energy, so counts and shares are approximate.", "A shell's centre is the mean energy of the middle 80% of its filled states, over all its element's atoms, and its marks are the means around their 10% and 90% points. Its count includes its share of the bonds, so a formally empty shell has one too.", "What a shell has below the lowest energy that is counted, as in the 2s bands of N, O and F, is left out, so its count can be short.", "Energies are from the Fermi level, and states are counted down to −12 eV. A shell may have gaps between its marks, so its centre is a mean and needn't be a level. Weight in a distant band can pull a mark far out, and the centre too.", "Densities of states are of both spins, and are converged to about 5%, except beside narrow peaks and in dips. Those at the Fermi level are averaged over about 0.1 eV, so beside a steep edge they take in its tail.", "The rest of the states lies in shells that aren't named, such as most elements' outer s, or in no orbital, as between the atoms. Most metals' empty p shells aren't projected on, so their neighbours' counts and shares take in part of that weight.", "The empty d shell of Sr is projected on for the shares, and not for the counts.", "The d shells of Sr and Yb are wide enough to take in part of the neighbours' states, so their weight in the filled states and at the Fermi level can be too high.", "These states are calculated without spin–orbit coupling, which would split Re 5d and Yb 4f.", "The remaining notes are on the crystal's structure and ground state.", "A real form can lie above another if it is made at high pressure or temperature. DFT can also misrank two forms, as r²SCAN puts rutile above anatase, and hcp Co above bcc.", "r²SCAN binds trivalent Yb too weakly, by about 0.6 eV for each Yb atom beyond its usual error, and divalent YbCl₂ by 0.4, in our tests against measurement. It also puts Yb's filled 4f levels too high, which narrows the gap of a compound of divalent Yb or closes it.", "r²SCAN can give a metal moments that are too large, or that the real one lacks, and can choose the wrong order."], "caution": "The crystal's structure or ground state is in some doubt; see the notes after the results.", "values": {"filled_shells": {"Yb 5d": {"electrons_per_atom": 1.3, "centre_eV": -5.21, "lower_mark_eV": -7.3, "upper_mark_eV": -2.3}, "Yb 4f": {"electrons_per_atom": 13.3, "centre_eV": -1.27, "lower_mark_eV": -2.3, "upper_mark_eV": -0.5}, "Re 5d": {"electrons_per_atom": 4.2, "centre_eV": -5.68, "lower_mark_eV": -7.5, "upper_mark_eV": -0.4}, "O 2p": {"electrons_per_atom": 5.0, "centre_eV": -4.84, "lower_mark_eV": -7.1, "upper_mark_eV": -3.2}}, "states_at_the_fermi_level_per_eV_per_atom": 0.51, "mean_states_per_eV_per_atom_in_ranges_from_the_fermi_level": {"−1.5 to 0 eV": 0.62, "−0.3 to 0 eV": 0.35, "0 to 0.3 eV": 0.59, "0 to 1.5 eV": 0.31}, "shares_at_the_fermi_level_percent": {"Yb 4f": 46, "Re 5d": 29, "O 2p": 20, "Sr 4d": 2, "Yb 5d": 1, "the rest": 2}, "states_at_the_fermi_level_per_eV_per_atom_of_its_element": {"Sr 4d": 0.061, "Yb 5d": 0.061, "Yb 4f": 2.33, "Re 5d": 1.49, "O 2p": 0.17}}, "structure": {"cell": {"a": 8.214}, "sites": [["Sr", "8c", 0.25, 0.25, 0.25], ["Yb", "4a", 0, 0, 0], ["Re", "4b", 0.5, 0.5, 0.5], ["O", "24e", 0.2645, 0, 0]], "relaxed_in": "r²SCAN", "starting_structure": "a calculated one from the Materials Project"}, "ground_state": {"method": "r²SCAN", "program": "our DFT code", "energy_above_hull_meV_per_atom": 42, "magnetic_order": "ferrimagnetic", "kind_of_order_is_decided_in_this_method": false}, "notes_on_the_results": {"notes": ["Within 1.5 eV of the Fermi level the density of states, per eV and atom and averaged over about 0.1 eV, is highest (1.40) at the lower end of that range. Unaveraged, it is under 0.002, as in a gap or a very light band, from about −1.43 to −1.18 eV.", "The remaining notes are on the crystal's structure and ground state.", "The crystal lies 42 meV per atom above another structure of this formula, one built by analogy with a form of Sr₂CaReO₆, in space group P2_1/c.", "The magnetic order is undecided, since the lowest states are too close to rank with confidence.", "A distortion to a lower symmetry strains the crystal by up to 0.2%, which is averaged out in the structure that is given.", "With an open 4f shell on Yb, the crystal may really have a gap: in our tests r²SCAN left none in NaYbS₂, to which HSE06 gave 2.2 eV.", "The ground state leaves out spin–orbit coupling, which is strong on Re, and can change or remove the moments, and with them the order and any gap."]}, "run_times": {"this_property": ["Our DFT code, r²SCAN single point with density of states, 2 runs (10 atoms, 9×9×9 k-mesh, 16×16×16 k-mesh for the density of states, spin-polarised): 57 to 60 s each on 16 vCPUs (Intel Xeon).", "Of these, the runs added for the analysis of the shells (methods run: r²SCAN) used 16 vCPU-minutes.", "Of these, the runs added for the analysis of the Fermi level (methods run: r²SCAN) used 15 vCPU-minutes.", "A calculation may also rest on runs that weren't added for it."]}}